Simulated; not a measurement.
{"formula": "C5H6N3Br", "space_group": "P-1", "property": "band gap under pressure", "method": {"name": "r²SCAN+rVV10, from cells of slightly less and more volume with the shape and atoms relaxed, at 0 K", "program": "dft", "known_error": "In our tests of r²SCAN on nine mostly stiff crystals without moments, the gap's dE/d ln V was on average 1.0 eV from the measured one and its dE/dP 7 meV per GPa, though a soft crystal's error per GPa can be many times that."}, "notes": ["Its molecules, chains or layers are only weakly bound to one another, so the modulus, and any slope per GPa, is rough.", "The remaining notes are on the crystal's structure and ground state.", "In a crystal of molecules, the gap in r²SCAN+rVV10 was typically 35 to 45% narrower than by G₀W₀ in our tests."], "values": {"gap_slope_with_pressure_meV_per_GPa": -157, "gap_slope_with_log_volume_eV": 1.52, "least_direct_gap_slope_with_log_volume_eV": 1.11, "hydrostatic_bulk_modulus_GPa": 9.7}, "structure": {"cell": {"a": 3.845, "b": 9.418, "c": 9.921, "alpha": 65.48, "beta": 83.9, "gamma": 94.62}, "sites": [["C", "2i", 0.0247, 0.0115, 0.2305], ["C", "2i", 0.1277, 0.1481, 0.0993], ["C", "2i", 0.1532, 0.7132, 0.7908], ["C", "2i", 0.1762, 0.9777, 0.6505], ["C", "2i", 0.4353, 0.56, 0.6758], ["H", "2i", 0.1664, 0.4771, 0.9009], ["H", "2i", 0.2848, 0.1466, 0.0023], ["H", "2i", 0.2729, 0.0806, 0.5458], ["H", "2i", 0.3123, 0.3626, 0.3649], ["H", "2i", 0.2873, 0.5898, 0.5815], ["H", "2i", 0.5165, 0.5618, 0.287], ["N", "2i", 0.0381, 0.2857, 0.0867], ["N", "2i", 0.2403, 0.5746, 0.801], ["N", "2i", 0.2629, 0.8409, 0.6596], ["Br", "2i", 0.1516, 0.8152, 0.2484]], "relaxed_in": "r²SCAN+rVV10", "starting_structure": "a measured one from the Crystallography Open Database"}, "ground_state": {"method": "r²SCAN+rVV10", "program": "dft", "energy_above_hull_meV_per_atom": 280, "band_gap_eV": 2.87, "magnetic_order": "none"}, "notes_on_the_results": {"notes": ["With 2% less and more volume (steps of 0.02 in ln V), and the shape and atoms relaxed, the pressure changes by +0.21 and −0.18 GPa, which is a bulk modulus of 9.7 GPa. Each 1% of volume changes a by 0.34%, b by 0.36% and c by 0.53%, and the angles too.", "The r²SCAN+rVV10 gap changes by −31 meV when squeezed and by +30 meV when stretched, so dE/d ln V is 1.52 eV and dE/dP is −156.8 meV per GPa.", "The least direct gap changes by −23 meV when squeezed and by +22 meV when stretched, so its dE/d ln V is 1.11 eV and its dE/dP is −113.9 meV per GPa.", "The remaining notes are on the crystal's structure and ground state.", "Its volume ends 6% smaller than in the measured structure from which it began. The calculation leaves out thermal and zero-point expansion."]}, "run_times": {"this_property": ["r²SCAN+rVV10 relaxation in a fixed cell, 11 runs (30 atoms, 160 k-points): from 21 s (1 step) to 95 s (9 steps) on 16 vCPUs (Intel Xeon), summing to 11 min.", "r²SCAN+rVV10 single point with band energies, 3 runs (30 atoms, 36 k-points, bands at 88 k-points): 12 to 17 s each on 16 vCPUs (Intel Xeon), summing to 42 s.", "Together these used 3.1 vCPU-hours."]}}